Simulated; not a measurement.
{"formula": "LaNiRuSi2", "space_group": "I-4m2", "property": "orbital make-up of the electronic states", "method": {"name": "r²SCAN, with Löwdin's projections of the states", "program": "our DFT code", "known_error": "In our tests on 61 crystals, our DFT code and VASP agreed within 0.05 eV on a centre and 1 point on a share nine times in ten, but another choice of orbitals often changes a share by 10 to 60% of itself, and typically moves a centre by 0.1 eV, or by 0.3 for an early metal's d and 0.7 for a metal's p."}, "notes": ["Our DFT code projects the states on free atoms' orbitals, made orthogonal by Löwdin's method, and our own script averages over energy, so counts and shares are approximate.", "A shell's centre is the mean energy of the middle 80% of its filled states, over all its element's atoms, and its marks are the means around their 10% and 90% points. Its count includes its share of the bonds, so a formally empty shell has one too.", "Energies are from the Fermi level, and states are counted down to −12 eV, or −17 for La 5d and Si 3p. A shell may have gaps between its marks, so its centre is a mean and needn't be a level. Weight in a distant band can pull a mark far out, and the centre too.", "Densities of states are of both spins, and are converged to about 5%, except beside narrow peaks and in dips. Those at the Fermi level are averaged over about 0.1 eV, so beside a steep edge they take in its tail.", "The rest of the states lies in shells that aren't named, such as most elements' outer s, or in no orbital, as between the atoms. Most metals' empty p shells aren't projected on, so their neighbours' counts and shares take in part of that weight.", "The d shell of La is wide enough to take in part of the neighbours' states, so its weight in the filled states and at the Fermi level can be too high.", "The f shell of La is empty in the free atom, so its count is mixed in from other states, and its weight in the filled states and at the Fermi level depends much on the projection."], "structure": {"cell": {"a": 4.035, "c": 10.475}, "sites": [["La", "2a", 0, 0, 0], ["Ni", "2c", 0, 0.5, 0.25], ["Ru", "2d", 0, 0.5, 0.75], ["Si", "4e", 0, 0, 0.3661]], "relaxed_in": "r²SCAN", "starting_structure": "a calculated one from the Alexandria database"}, "values": {"filled_shells": {"La 5d": {"electrons_per_atom": 2.3, "centre_eV": -2.89, "lower_mark_eV": -8.1, "upper_mark_eV": -0.3}, "La 4f": {"electrons_per_atom": 0.2, "centre_eV": -2.13, "lower_mark_eV": -5.5, "upper_mark_eV": -0.3}, "Ni 3d": {"electrons_per_atom": 8.8, "centre_eV": -2.54, "lower_mark_eV": -3.9, "upper_mark_eV": -1.5}, "Ru 4d": {"electrons_per_atom": 7.5, "centre_eV": -2.89, "lower_mark_eV": -5.3, "upper_mark_eV": -1.1}, "Si 3p": {"electrons_per_atom": 2.8, "centre_eV": -3.51, "lower_mark_eV": -6.2, "upper_mark_eV": -1.1}}, "states_at_the_fermi_level_per_eV_per_atom": 0.45, "mean_states_per_eV_per_atom_in_ranges_from_the_fermi_level": {"−1.5 to 0 eV": 0.52, "−0.3 to 0 eV": 0.49, "0 to 0.3 eV": 0.59, "0 to 1.5 eV": 0.56}, "shares_at_the_fermi_level_percent": {"La 5d": 27, "Ru 4d": 23, "Si 3p": 18, "Ni 3d": 17, "La 4f": 3, "the rest": 11}, "states_at_the_fermi_level_per_eV_per_atom_of_its_element": {"La 5d": 0.6, "La 4f": 0.077, "Ni 3d": 0.39, "Ru 4d": 0.52, "Si 3p": 0.21}}, "ground_state": {"method": "r²SCAN", "program": "our DFT code", "energy_above_hull_meV_per_atom": 36, "magnetic_order": "none"}, "notes_on_the_results": {"notes": ["Within 1.5 eV of the Fermi level the density of states, per eV and atom and averaged over about 0.1 eV, is highest (0.90) at the lower end of that range. Within 1.5 eV of the Fermi level it is lowest (0.26) at +1.40 eV."]}, "run_times": {"this_property": ["Our DFT code, r²SCAN single point with density of states (5 atoms, 10×10×10 k-mesh, 17×17×17 k-mesh for the density of states): 54 s on 4 vCPUs (AMD EPYC)."]}}